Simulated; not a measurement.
{"series": "exchange with a surface group, as the crystal changes (reaction: H₂O(g) + Cl* → OH* + HCl(g); face: (10-10); cover of the other sites: none; other atom's group: H)", "what_changes": "the crystal", "about": "These values are gathered from the members' own records, and the series may have further members that aren't given here. A pair of members is compared in the methods that have both. The methods disagree on it if two put it in opposite orders, each by more than any stated margin, and it's otherwise too close to tell if one is within that margin. Signs are counted likewise. A percentage is null where the mean size is within the margin. Agreement between methods doesn't show that they're right.", "quantities": [{"quantity": "the largest rise on the whole way from the reactants to the products, any desorption included, in eV", "methods_and_checks": ["Plane-wave PAW DFT on slabs in the DFT code, with no zero-point terms. A learned potential proposed the structures, r²SCAN+rVV10 converged them, and any other method is a single point on those. This sort of step hasn't been checked against measurements. Where 17 of our saddles' energies from the gas were set against experiments, mostly for small molecules on silicon and metals, r²SCAN+rVV10 was off by 0.38 eV on average (70% of their mean size), and too low in 16. On the same structures the error was 0.30 eV (55%) in rev-vdW-DF2, 0.28 eV (51%) in RPBE. RPBE has no dispersion term, so can put a state that dispersion binds, as it does a large adsorbed molecule, far too high. The methods' agreement is therefore also counted without it."], "members": [{"member": "AlN, at a surface Al atom", "note": "Its own record lists a doubt.", "r²SCAN+rVV10": 0.81, "HSE06-D3(BJ)": 0.83, "rev-vdW-DF2": 0.72, "RPBE": 0.61, "ωB97M-V": 0.77}, {"member": "GaN, at a surface Ga atom", "note": "No saddle was found.", "r²SCAN+rVV10": 2.76, "HSE06-D3(BJ)": 2.87, "rev-vdW-DF2": 2.51, "RPBE": 2.05, "ωB97M-V": 2.73}], "agreement": {"margin": 0.03, "all methods but RPBE": {"on_each_member's_sign": {"agree": 2, "disagree": 0}, "on_each_pair's_order": {"agree": 1, "disagree": 0}}, "all methods": {"on_each_member's_sign": {"agree": 2, "disagree": 0}, "on_each_pair's_order": {"agree": 1, "disagree": 0}}, "HSE06-D3(BJ) against r²SCAN+rVV10": {"on_each_member's_sign": {"agree": 2, "disagree": 0}, "on_each_pair's_order": {"agree": 1, "disagree": 0}, "mean_difference": 0.065, "mean_absolute_difference_as_percent_of_the_mean_size": 3.6, "mean_absolute_difference_in_changes_between_members_as_percent_of_their_mean_size": 4.6}, "rev-vdW-DF2 against r²SCAN+rVV10": {"on_each_member's_sign": {"agree": 2, "disagree": 0}, "on_each_pair's_order": {"agree": 1, "disagree": 0}, "mean_difference": -0.17, "mean_absolute_difference_as_percent_of_the_mean_size": 9.5, "mean_absolute_difference_in_changes_between_members_as_percent_of_their_mean_size": 8.2}, "ωB97M-V against r²SCAN+rVV10": {"on_each_member's_sign": {"agree": 2, "disagree": 0}, "on_each_pair's_order": {"agree": 1, "disagree": 0}, "mean_difference": -0.035, "mean_absolute_difference_as_percent_of_the_mean_size": 2.0, "mean_absolute_difference_in_changes_between_members_as_percent_of_their_mean_size": 0.5}, "RPBE against r²SCAN+rVV10": {"on_each_member's_sign": {"agree": 2, "disagree": 0}, "on_each_pair's_order": {"agree": 1, "disagree": 0}, "mean_difference": -0.455, "mean_absolute_difference_as_percent_of_the_mean_size": 25.5, "mean_absolute_difference_in_changes_between_members_as_percent_of_their_mean_size": 26.2}}}, {"quantity": "the adsorption energy, in eV", "methods_and_checks": ["Plane-wave PAW DFT on slabs in the DFT code, with no zero-point terms. A learned potential proposed the structures, r²SCAN+rVV10 converged them, and any other method is a single point on those. This sort of step hasn't been checked against measurements. Where 17 of our saddles' energies from the gas were set against experiments, mostly for small molecules on silicon and metals, r²SCAN+rVV10 was off by 0.38 eV on average (70% of their mean size), and too low in 16. On the same structures the error was 0.30 eV (55%) in rev-vdW-DF2, 0.28 eV (51%) in RPBE. RPBE has no dispersion term, so can put a state that dispersion binds, as it does a large adsorbed molecule, far too high. The methods' agreement is therefore also counted without it."], "members": [{"member": "AlN, at a surface Al atom", "note": "Its own record lists a doubt. In its adsorbed state a bond of the surface's own has already changed.", "r²SCAN+rVV10": -0.02, "HSE06-D3(BJ)": 0.05, "rev-vdW-DF2": 0.0, "RPBE": 0.32, "ωB97M-V": 0.15}, {"member": "GaN, at a surface Ga atom", "r²SCAN+rVV10": -1.74, "HSE06-D3(BJ)": -1.66, "rev-vdW-DF2": -1.56, "RPBE": -1.07, "ωB97M-V": -1.65}], "agreement": {"margin": 0.03, "all methods but RPBE": {"on_each_member's_sign": {"agree": 1, "disagree": 0, "too_close_to_tell": 1}, "on_each_pair's_order": {"agree": 1, "disagree": 0}}, "all methods": {"on_each_member's_sign": {"agree": 1, "disagree": 0, "too_close_to_tell": 1}, "on_each_pair's_order": {"agree": 1, "disagree": 0}}, "HSE06-D3(BJ) against r²SCAN+rVV10": {"on_each_member's_sign": {"agree": 1, "disagree": 0, "too_close_to_tell": 1}, "on_each_pair's_order": {"agree": 1, "disagree": 0}, "mean_difference": 0.075, "mean_absolute_difference_as_percent_of_the_mean_size": 8.5, "mean_absolute_difference_in_changes_between_members_as_percent_of_their_mean_size": 0.6}, "rev-vdW-DF2 against r²SCAN+rVV10": {"on_each_member's_sign": {"agree": 1, "disagree": 0, "too_close_to_tell": 1}, "on_each_pair's_order": {"agree": 1, "disagree": 0}, "mean_difference": 0.1, "mean_absolute_difference_as_percent_of_the_mean_size": 11.4, "mean_absolute_difference_in_changes_between_members_as_percent_of_their_mean_size": 9.3}, "ωB97M-V against r²SCAN+rVV10": {"on_each_member's_sign": {"agree": 1, "disagree": 0, "too_close_to_tell": 1}, "on_each_pair's_order": {"agree": 1, "disagree": 0}, "mean_difference": 0.13, "mean_absolute_difference_as_percent_of_the_mean_size": 14.8, "mean_absolute_difference_in_changes_between_members_as_percent_of_their_mean_size": 4.7}, "RPBE against r²SCAN+rVV10": {"on_each_member's_sign": {"agree": 1, "disagree": 0, "too_close_to_tell": 1}, "on_each_pair's_order": {"agree": 1, "disagree": 0}, "mean_difference": 0.505, "mean_absolute_difference_as_percent_of_the_mean_size": 57.4, "mean_absolute_difference_in_changes_between_members_as_percent_of_their_mean_size": 19.2}}}, {"quantity": "the reaction energy, in eV", "methods_and_checks": ["Plane-wave PAW DFT on slabs in the DFT code, with no zero-point terms. A learned potential proposed the structures, r²SCAN+rVV10 converged them, and any other method is a single point on those. This sort of step hasn't been checked against measurements. Where 17 of our saddles' energies from the gas were set against experiments, mostly for small molecules on silicon and metals, r²SCAN+rVV10 was off by 0.38 eV on average (70% of their mean size), and too low in 16. On the same structures the error was 0.30 eV (55%) in rev-vdW-DF2, 0.28 eV (51%) in RPBE. RPBE has no dispersion term, so can put a state that dispersion binds, as it does a large adsorbed molecule, far too high. The methods' agreement is therefore also counted without it."], "members": [{"member": "AlN, at a surface Al atom", "note": "Its own record lists a doubt.", "r²SCAN+rVV10": 0.33, "HSE06-D3(BJ)": 0.45, "rev-vdW-DF2": 0.3, "RPBE": 0.3, "ωB97M-V": 0.35}, {"member": "GaN, at a surface Ga atom", "r²SCAN+rVV10": 0.66, "HSE06-D3(BJ)": 0.77, "rev-vdW-DF2": 0.63, "RPBE": 0.6, "ωB97M-V": 0.7}], "agreement": {"margin": 0.03, "all methods but RPBE": {"on_each_member's_sign": {"agree": 2, "disagree": 0}, "on_each_pair's_order": {"agree": 1, "disagree": 0}}, "all methods": {"on_each_member's_sign": {"agree": 2, "disagree": 0}, "on_each_pair's_order": {"agree": 1, "disagree": 0}}, "HSE06-D3(BJ) against r²SCAN+rVV10": {"on_each_member's_sign": {"agree": 2, "disagree": 0}, "on_each_pair's_order": {"agree": 1, "disagree": 0}, "mean_difference": 0.115, "mean_absolute_difference_as_percent_of_the_mean_size": 23.2, "mean_absolute_difference_in_changes_between_members_as_percent_of_their_mean_size": 3.0}, "rev-vdW-DF2 against r²SCAN+rVV10": {"on_each_member's_sign": {"agree": 2, "disagree": 0}, "on_each_pair's_order": {"agree": 1, "disagree": 0}, "mean_difference": -0.03, "mean_absolute_difference_as_percent_of_the_mean_size": 6.1, "mean_absolute_difference_in_changes_between_members_as_percent_of_their_mean_size": 0.0}, "ωB97M-V against r²SCAN+rVV10": {"on_each_member's_sign": {"agree": 2, "disagree": 0}, "on_each_pair's_order": {"agree": 1, "disagree": 0}, "mean_difference": 0.03, "mean_absolute_difference_as_percent_of_the_mean_size": 6.1, "mean_absolute_difference_in_changes_between_members_as_percent_of_their_mean_size": 6.1}, "RPBE against r²SCAN+rVV10": {"on_each_member's_sign": {"agree": 2, "disagree": 0}, "on_each_pair's_order": {"agree": 1, "disagree": 0}, "mean_difference": -0.045, "mean_absolute_difference_as_percent_of_the_mean_size": 9.1, "mean_absolute_difference_in_changes_between_members_as_percent_of_their_mean_size": 9.1}}}]}